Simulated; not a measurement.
{"molecule": "BMe(OH)2", "what": "How dihydroxy(methyl)borane ionises, takes up an electron and breaks into ions, in the gas", "formula": "CH5BO2", "ligands": {"Me": "methyl", "OH": "hydroxo"}, "about": "Each species is calculated as one molecule in vacuum, in its lowest form found. Molecules are chosen to fill series, and some have never been made.", "series": ["The ions of MMe(OH)2, in the gas", "The ions of B(OH)2X, in the gas", "The ions of BMeX2, in the gas", "The ions of BMe₃₋ₙ(OH)ₙ, in the gas", "The ions of BMe(OH)ₙ, in the gas", "Ions by the loss of Me from MMe(OH)2, in the gas", "Ions by the loss of X from B(OH)2X, in the gas", "Ions by the loss of Me from BMeX2, in the gas", "Ions by the loss of Me from BMe₃₋ₙ(OH)ₙ, in the gas", "Ions by the loss of Me from BMe(OH)ₙ, in the gas", "Ions by the loss of OH from MMe(OH)2, in the gas", "Ions by the loss of OH from B(OH)2X, in the gas", "Ions by the loss of X from BMeX2, in the gas", "Ions by the loss of OH from BMe₃₋ₙ(OH)ₙ, in the gas"], "method": {"program": "PySCF 2.15.1, with density fitting. Our own code converges most of its orbitals, by direct minimisation, moves the atoms, and does some of its sums in a faster order.", "structures": "Relaxed in ωB97X-D3(BJ) and def2-TZVP (def2-SVP on C and H past 12 atoms), with core potentials beyond Kr, and with diffuse s and p functions for an anion. Differences of its forces gave the harmonic vibrations. Hirshfeld's charges and spins rest on spherical, spin-restricted Hartree–Fock atoms in their ground configurations, with fractional fillings.", "search": "A neutral's shapes, conformers and spins were searched with the learned potential OrbMol-v2, and then with DFT. Each ion was relaxed in its likely spins, first in def2-SVP, from the neutral's structure, from forms that the potential proposed and, with up to 8 atoms, from stretched and bent ones. It's the lowest form that any start reached, even if its bonds changed. Other isomers weren't searched for, and may lie lower.", "energies": "Differences of single points on those structures, with all electrons and scalar relativity (X2C), in x2c-TZVPPall with diffuse s, p and d functions (on H, x2c-TZVPall with a diffuse s). Each electronic state is the lowest found in ωB97X-D3(BJ), and the other methods start from it. Open shells are unrestricted, and so is a singlet where that was found to lower it. The main method is ωB97M-V, whose VV10 term is added after convergence, and B2GP-PLYP is a double hybrid. Each species has the spin that is lowest in ωB97M-V, unless all three other functionals put another lower. PBE0, and r²SCAN more so, tend to spread a hole or an extra electron too widely, which makes such ions too stable. An anion counts only if it holds its electron, in ωB97M-V and at its own structure, since the energy of one that doesn't depends on the basis.", "CCSD(T)": "On BHandHLYP's determinant of the same state, in x2c-QZVPPall with diffuse s to f functions (on H, x2c-TZVPPall with diffuse s and p). The empty orbitals are cut to the natural ones with fillings over about 10⁻⁴, and MP2 adds the rest. The valence is correlated, with the outer core of groups 1 to 12 and the filled d shell of groups 13 and 14. It isn't extrapolated to a complete basis.", "shared_terms": "Every method's value includes the same spin–orbit shift, from two-component X2C with Boettger's screening, in a split-valence basis, with 30% exact and 70% non-collinear Slater exchange, whose spin part is scaled where a transition metal's spin would otherwise change. In tests that scaling itself lowered a state by up to 0.14 eV (2% of an ionisation energy), and which states had it isn't recorded. The shift can also miss much of a degenerate level's lowering, which matters most in small radicals of heavy metals. Adiabatic values and thresholds are for 0 K, with the same unscaled zero-point energies. Vertical ones have none. An affinity is positive where the anion lies below the neutral.", "neutrals_whose_search_was_refined_in_PBE0-D3(BJ)_in_dft": ["BMe(OH)2", "B(OH)2", "CH3", "BMe(OH)", "OH"]}, "checks_against_measurements": ["On 58 measured vertical ionisation energies of main-group molecules (all closed-shell, and mostly halides, hydrides and organics), ωB97M-V is off by a mean of 0.14 eV (1.3%), which passes the limit of 3% that was set beforehand, as do its trends. It had no case like this one, so this counts as unchecked.", "On 34 measured adiabatic ionisation energies of main-group molecules (mostly small hydrides, halides and alkyls, and none of Ga, In, Sn or Zn), ωB97M-V is off by a mean of 0.16 eV (1.6%), which passes the limit of 3% that was set beforehand, as do its trends. It had no case like this one, so this counts as unchecked.", "On 16 measured thresholds of dissociative ionisation (of halomethanes, three hydrides and three carbonyls), ωB97M-V is off by a mean of 0.25 eV (2.1%), which passes the limit of 3% that was set beforehand, as do its trends. It had no case like this one, so this counts as unchecked.", "Vertical affinities and the other thresholds have no check of their own."], "check_of_the_search": "120 of these molecules, of up to 25 atoms, were drawn at random and calculated again from other starts, with twice the search. Of 63 main-group ones, 59 kept their ionisation energies and adiabatic affinity within 0.05 eV (about 0.5% of an ionisation energy), and in 1 a value changed by over 0.2 eV or only one search found the ion. Of 57 with a transition metal, 54 kept their ionisation energies and adiabatic affinity within 0.05 eV (about 0.5% of an ionisation energy), and in none a value changed by over 0.2 eV or only one search found the ion.", "check_in_a_second_code": "Psi4 1.11 repeated ωB97M-V's single points for 56 small molecules drawn at random, from its own first guess and with no search for the electronic state. Of 99 adiabatic ionisation energies and affinities, 88 agree within 0.02 eV (about 0.2% of an ionisation energy, or 1% of an affinity), and 9 differ by over 0.1 eV. In 8 of those Psi4's total energies are the higher, as they would be if it stopped in a higher state. The median difference is 0.3 meV. ", "ionisation": {"vertical_ionisation_energy": {"eV": {"ωB97M-V": 11.84, "PBE0-D3(BJ)": 11.6, "r²SCAN-D4": 11.34, "B2GP-PLYP-D3(BJ)": 11.99, "CCSD(T)": 12.11}, "agreement": "They agree on its sign, and span 0.77 eV (7% of ωB97M-V's).", "of_which_eV": {"spin–orbit": 0.0}}, "adiabatic_ionisation_energy": {"eV": {"ωB97M-V": 10.51, "PBE0-D3(BJ)": 10.38, "r²SCAN-D4": 10.22, "B2GP-PLYP-D3(BJ)": 10.48, "CCSD(T)": 10.61}, "agreement": "They agree on its sign, and span 0.39 eV (4% of ωB97M-V's).", "of_which_eV": {"zero-point": -0.15, "spin–orbit": 0.0}}, "the_ion's_relaxation_from_the_neutral's_structure_in_ωB97M-V_eV": -1.19, "the_orbital_that_is_emptied_in_ωB97M-V": {"percent_on": {"O 2p": 63, "C 2p": 24, "H 1s": 4}, "rms_radius_Å": 1.6, "without_that_electron_it_is_a": "doublet"}}, "attachment": {"notes": ["At the neutral's structure, BMe(OH)2⁻ isn't bound in these calculations, so no vertical affinity is given.", "No form of BMe(OH)2⁻ was found that holds its electron and lies less than 1 eV above BMe(OH)2, in ωB97X-D3(BJ) and without zero-point energy."]}, "breaking": {"a_threshold_is": "The least energy that an electron has to bring, for two parts at rest in their lowest forms. An ion can appear later than that, since no barrier or rate of breaking is calculated, and attachment happens only at the molecule's resonances, which aren't calculated either. A negative threshold means that the step gives out energy. To break a bond into neutrals or an ion pair, an electron usually has to excite the molecule first, which can take several eV more than the energy given. Only the breaks that are listed were calculated, and another, such as one within a ligand or the loss of H2 or HX, may need less.", "breaks": [{"parts": [{"species": "B(OH)2", "name": "dihydroxoboron", "spins": {"B(OH)2": "doublet", "B(OH)2⁺": "singlet", "B(OH)2⁻": "singlet"}, "in_ωB97M-V_eV": {"adiabatic ionisation energy": 6.64, "adiabatic electron affinity": 0.56}}, {"species": "CH3", "name": "methyl radical", "spins": {"CH3": "doublet", "CH3⁺": "singlet", "CH3⁻": "singlet"}, "in_ωB97M-V_eV": {"adiabatic ionisation energy": 9.74, "adiabatic electron affinity": 0.05}}], "thresholds": [{"bond dissociation energy at 0 K": "BMe(OH)2 → B(OH)2 + CH3", "eV": {"ωB97M-V": 4.56, "PBE0-D3(BJ)": 4.37, "r²SCAN-D4": 4.15, "B2GP-PLYP-D3(BJ)": 4.4, "CCSD(T)": 4.47}, "agreement": "They agree on its sign, and span 0.41 eV (9% of ωB97M-V's).", "of_which_eV": {"zero-point": -0.27, "spin–orbit": 0.0}}, {"dissociative ionisation": "e⁻ + BMe(OH)2 → B(OH)2⁺ + CH3 + 2 e⁻", "eV": {"ωB97M-V": 11.2, "PBE0-D3(BJ)": 11.22, "r²SCAN-D4": 11.06, "B2GP-PLYP-D3(BJ)": 11.14, "CCSD(T)": 11.29}, "agreement": "They agree on its sign, and span 0.23 eV (2% of ωB97M-V's).", "of_which_eV": {"zero-point": -0.31, "spin–orbit": 0.0}, "dissociation_energy_of_BMe(OH)2⁺_into_these_in_ωB97M-V_eV": 0.69}, {"dissociative ionisation": "e⁻ + BMe(OH)2 → B(OH)2 + CH3⁺ + 2 e⁻", "eV": {"ωB97M-V": 14.3, "PBE0-D3(BJ)": 14.36, "r²SCAN-D4": 14.3, "B2GP-PLYP-D3(BJ)": 14.18, "CCSD(T)": 14.28}, "agreement": "They agree on its sign, and span 0.18 eV (1% of ωB97M-V's).", "of_which_eV": {"zero-point": -0.22, "spin–orbit": 0.0}, "dissociation_energy_of_BMe(OH)2⁺_into_these_in_ωB97M-V_eV": 3.79}, {"dissociative attachment": "e⁻ + BMe(OH)2 → B(OH)2⁻ + CH3", "eV": {"ωB97M-V": 4.0, "PBE0-D3(BJ)": 4.04, "r²SCAN-D4": 3.87, "B2GP-PLYP-D3(BJ)": 4.0, "CCSD(T)": 3.91}, "agreement": "They agree on its sign, and span 0.17 eV (4% of ωB97M-V's).", "of_which_eV": {"zero-point": -0.28, "spin–orbit": 0.0}}, {"dissociative attachment": "e⁻ + BMe(OH)2 → B(OH)2 + CH3⁻", "eV": {"ωB97M-V": 4.51, "PBE0-D3(BJ)": 4.44, "r²SCAN-D4": 4.28, "B2GP-PLYP-D3(BJ)": 4.45, "CCSD(T)": 4.42}, "agreement": "They agree on its sign, and span 0.23 eV (5% of ωB97M-V's).", "of_which_eV": {"zero-point": -0.3, "spin–orbit": 0.0}}, {"ion pair": "e⁻ + BMe(OH)2 → B(OH)2⁺ + CH3⁻ + e⁻", "eV": {"ωB97M-V": 11.14, "PBE0-D3(BJ)": 11.3, "r²SCAN-D4": 11.19, "B2GP-PLYP-D3(BJ)": 11.19, "CCSD(T)": 11.23}, "agreement": "They agree on its sign, and span 0.16 eV (1% of ωB97M-V's).", "of_which_eV": {"zero-point": -0.34, "spin–orbit": 0.0}}]}, {"parts": [{"species": "BMe(OH)", "name": "hydroxo(methyl)boron", "spins": {"BMe(OH)": "doublet", "BMe(OH)⁺": "singlet", "BMe(OH)⁻": "singlet"}, "in_ωB97M-V_eV": {"adiabatic ionisation energy": 6.03}}, {"species": "OH", "name": "hydroxyl radical", "spins": {"OH": "doublet", "OH⁺": "triplet", "OH⁻": "singlet"}, "in_ωB97M-V_eV": {"adiabatic ionisation energy": 12.98, "adiabatic electron affinity": 1.7}}], "thresholds": [{"bond dissociation energy at 0 K": "BMe(OH)2 → BMe(OH) + OH", "eV": {"ωB97M-V": 6.35, "PBE0-D3(BJ)": 6.13, "r²SCAN-D4": 6.06, "B2GP-PLYP-D3(BJ)": 6.25, "CCSD(T)": 6.31}, "agreement": "They agree on its sign, and span 0.29 eV (5% of ωB97M-V's).", "of_which_eV": {"zero-point": -0.25, "spin–orbit": 0.0}}, {"dissociative ionisation": "e⁻ + BMe(OH)2 → BMe(OH)⁺ + OH + 2 e⁻", "eV": {"ωB97M-V": 12.38, "PBE0-D3(BJ)": 12.39, "r²SCAN-D4": 12.36, "B2GP-PLYP-D3(BJ)": 12.4, "CCSD(T)": 12.53}, "agreement": "They agree on its sign, and span 0.17 eV (1% of ωB97M-V's).", "of_which_eV": {"zero-point": -0.28, "spin–orbit": 0.0}, "dissociation_energy_of_BMe(OH)2⁺_into_these_in_ωB97M-V_eV": 1.87}, {"dissociative ionisation": "e⁻ + BMe(OH)2 → BMe(OH) + OH⁺ + 2 e⁻", "eV": {"ωB97M-V": 19.33, "PBE0-D3(BJ)": 19.09, "r²SCAN-D4": 19.05, "B2GP-PLYP-D3(BJ)": 19.18, "CCSD(T)": 19.24}, "agreement": "They agree on its sign, and span 0.28 eV (1% of ωB97M-V's).", "of_which_eV": {"zero-point": -0.29, "spin–orbit": 0.0}, "dissociation_energy_of_BMe(OH)2⁺_into_these_in_ωB97M-V_eV": 8.82}, {"dissociative attachment": "e⁻ + BMe(OH)2 → BMe(OH)⁻ + OH", "eV": {"ωB97M-V": 6.16, "PBE0-D3(BJ)": 6.14, "r²SCAN-D4": 6.11, "B2GP-PLYP-D3(BJ)": 6.19, "CCSD(T)": 6.07}, "agreement": "They agree on its sign, and span 0.12 eV (2% of ωB97M-V's).", "of_which_eV": {"zero-point": -0.29, "spin–orbit": 0.0}}, {"dissociative attachment": "e⁻ + BMe(OH)2 → BMe(OH) + OH⁻", "eV": {"ωB97M-V": 4.65, "PBE0-D3(BJ)": 4.55, "r²SCAN-D4": 4.45, "B2GP-PLYP-D3(BJ)": 4.51, "CCSD(T)": 4.54}, "agreement": "They agree on its sign, and span 0.20 eV (4% of ωB97M-V's).", "of_which_eV": {"zero-point": -0.25, "spin–orbit": 0.0}}, {"ion pair": "e⁻ + BMe(OH)2 → BMe(OH)⁺ + OH⁻ + e⁻", "eV": {"ωB97M-V": 10.67, "PBE0-D3(BJ)": 10.81, "r²SCAN-D4": 10.75, "B2GP-PLYP-D3(BJ)": 10.66, "CCSD(T)": 10.75}, "agreement": "They agree on its sign, and span 0.15 eV (1% of ωB97M-V's).", "of_which_eV": {"zero-point": -0.28, "spin–orbit": 0.0}}]}], "notes": ["In ωB97M-V the lowest dissociative ionisation here is e⁻ + BMe(OH)2 → B(OH)2⁺ + CH3 + 2 e⁻, at 11.20 eV. It's the lowest in the other methods too.", "In ωB97M-V the lowest dissociative attachment here is e⁻ + BMe(OH)2 → B(OH)2⁻ + CH3, at 4.00 eV. It's the lowest in the other methods too."]}, "structures": [{"species": "BMe(OH)2", "spin": "singlet", "in_ωB97X-D3(BJ)": {"parts": [{"part": "B", "count": 1, "Hirshfeld_charge_e": 0.26}, {"part": "Me", "count": 1, "distances_Å": {"B–C": 1.577}, "Hirshfeld_charge_e": -0.07}, {"part": "OH", "count": 1, "distances_Å": {"B–O": 1.379}, "Hirshfeld_charge_e": -0.1}, {"part": "OH", "count": 1, "distances_Å": {"B–O": 1.368}, "Hirshfeld_charge_e": -0.09}], "angles_degrees": {"C–B–O": [120, 123], "O–B–O": [117]}, "zero_point_energy_eV": 1.938, "atoms_Å": "B 0.000 0.000 0.000; C -0.958 -1.243 -0.154; H -1.846 -1.137 0.478; H -1.288 -1.377 -1.185; H -0.455 -2.163 0.163; O 0.513 0.408 1.213; H 0.230 -0.138 1.949; O 0.361 0.726 -1.101; H 0.948 1.454 -0.873"}}, {"species": "BMe(OH)2⁺", "spin": "doublet", "⟨S²⟩_in_ωB97M-V": 0.75, "starts_relaxed": {"by the learned potential": 26, "by DFT": 3}, "in_ωB97X-D3(BJ)": {"parts": [{"part": "B", "count": 1, "Hirshfeld_charge_e": 0.45, "Hirshfeld_spin": 0.17}, {"part": "Me", "count": 1, "distances_Å": {"B–C": 1.901}, "Hirshfeld_charge_e": 0.38, "Hirshfeld_spin": 0.63}, {"part": "OH", "count": 1, "distances_Å": {"B–O": 1.31}, "Hirshfeld_charge_e": 0.1, "Hirshfeld_spin": 0.15}, {"part": "OH", "count": 1, "distances_Å": {"B–O": 1.303}, "Hirshfeld_charge_e": 0.07, "Hirshfeld_spin": 0.05}], "angles_degrees": {"C–B–O": [108, 111], "O–B–O": [141]}, "zero_point_energy_eV": 1.786, "atoms_Å": "B 0.000 0.000 0.000; C -1.732 -0.017 -0.785; H -1.639 1.006 -1.157; H -1.485 -0.838 -1.462; H -2.502 -0.203 -0.045; O -0.074 -0.193 1.293; H -0.859 -0.331 1.835; O 0.877 0.205 -0.941; H 1.825 0.252 -0.747"}}], "run_times": ["ωB97X-D3(BJ) relaxations of a neutral species, with its vibrations, and its single points in four functionals and with spin–orbit coupling, and its ions at that structure, its Hartree–Fock orbitals and its dipole in small fields, in PySCF, 5 runs (2 to 9 atoms): 21 to 242 s each on 4 vCPUs (AMD EPYC).", "CCSD(T) in a quadruple-zeta basis, in PySCF, 2 runs (9 atoms): 109 to 180 s each on 8 vCPUs (AMD EPYC).", "search over the ions' shapes, conformers and spins, with the learned potential OrbMol-v2, 4 runs (4 to 9 atoms): 24 to 42 s each on 4 vCPUs (AMD EPYC, Intel Xeon).", "ωB97X-D3(BJ) relaxations of a cation, with its vibrations, and its single points in four functionals and with spin–orbit coupling, in PySCF, 5 runs (2 to 9 atoms): 16 to 409 s each on 4 vCPUs (AMD EPYC, Intel Xeon).", "ωB97X-D3(BJ) relaxations of an anion, in PySCF (9 atoms): 341 s on 4 vCPUs (AMD EPYC).", "CCSD(T) in a quadruple-zeta basis, in PySCF, 12 runs (2 to 7 atoms): 8 to 85 s each on 4 vCPUs (AMD EPYC, Intel Xeon).", "ωB97X-D3(BJ) relaxations of an anion, with its vibrations, and its single points in four functionals and with spin–orbit coupling, in PySCF, 4 runs (2 to 7 atoms): 16 to 177 s each on 4 vCPUs (AMD EPYC, Intel Xeon)."]}